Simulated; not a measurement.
{"formula": "CaPdF4", "space_group": "P2_1/c", "property": "phonon spectrum", "method": {"name": "harmonic phonons by finite displacements in r²SCAN", "program": "Our DFT code for the forces and phonopy 4.13 for the interpolation, with our own scripts for the force constants and sums", "known_error": "In our tests of r²SCAN, 11 of 136 crystals with a measured structure had an imaginary mode, and in 7 crystals whose lowest mode was at 20i to 73i cm⁻¹, VASP's lay within 9 cm⁻¹ of it."}, "notes": ["The force constants are from frozen waves at 8 distinct wavevectors, on a superlattice that is at least 10 Å across.", "The LO–TO splitting is from Born charges and ε∞ found by perturbation theory in our DFT code with PBEsol+U, on the crystal as relaxed in PBEsol+U, with a U of 3.5 eV on Pd, so the longitudinal modes and the highest frequency are less sure than the rest.", "The optical frequencies at Γ are without the shift of the longitudinal modes.", "The zone's boundary is listed only where a wave doubles the cell.", "The dispersion's lines are in the reciprocal axes of the conventional cell, and run from Γ up to the wave that doubles the primitive cell. A point with * is interpolated, which is least sure for the lowest branches, and can make a real mode imaginary. At ζ = 0 the longitudinal modes have their shift for that direction.", "A negative frequency is an imaginary one.", "Wavevectors q are in the reciprocal axes of the conventional cell.", "The remaining notes are on the crystal's structure and ground state.", "r²SCAN can choose the wrong magnetic order, or give one to a crystal that really has none."], "caution": "Some of these results are doubtful; see the notes after them.", "values": {"has_imaginary_modes": true, "most_imaginary_frequency_cm-1": -37, "most_imaginary_at": "Γ", "highest_frequency_cm-1": 488, "optical_frequencies_at_gamma_cm-1": [-37, 40, 67, 98, 139, 143, 153, 158, 159, 162, 172, 176, 179, 200, 241, 272, 284, 294, 294, 295, 297, 304, 325, 331, 341, 348, 356, 376, 377, 391, 396, 417, 418], "highest_longitudinal_frequency_at_gamma_cm-1": 488, "frequencies_at_zone_boundary_cm-1": {"q = (0, 1/2, 1/2)": [-15, -15, 94, 94, 104, 104, 122, 122, 132, 132, 137, 137, 167, 167, 185, 185, 213, 213, 284, 284, 292, 292, 300, 300, 333, 333, 341, 341, 353, 353, 361, 361, 423, 423, 434, 434], "q = (1/2, 0, 0)": [-15, 55, 62, 72, 78, 105, 121, 124, 141, 143, 149, 160, 162, 191, 192, 192, 200, 212, 258, 275, 288, 299, 305, 306, 316, 319, 340, 345, 345, 359, 373, 377, 391, 422, 447, 469], "q = (1/2, 1/2, 1/2)": [42, 42, 90, 90, 103, 103, 115, 115, 124, 124, 134, 134, 157, 157, 175, 175, 250, 250, 285, 285, 296, 296, 314, 314, 319, 319, 347, 347, 362, 362, 372, 372, 391, 391, 421, 421], "q = (0, 1/2, 0)": [51, 51, 67, 67, 96, 96, 115, 115, 147, 147, 158, 158, 167, 167, 205, 205, 217, 217, 233, 233, 286, 286, 305, 305, 323, 323, 337, 337, 356, 356, 377, 377, 417, 417, 450, 450], "q = (0, 0, 1/2)": [54, 54, 78, 78, 89, 89, 110, 110, 150, 150, 158, 158, 165, 165, 211, 211, 219, 219, 228, 228, 284, 284, 296, 296, 334, 334, 342, 342, 352, 352, 389, 389, 415, 415, 439, 439], "q = (1/2, 0, 1/2)": [58, 58, 95, 95, 103, 103, 115, 115, 121, 121, 151, 151, 177, 177, 196, 196, 233, 233, 245, 245, 288, 288, 296, 296, 335, 335, 343, 343, 354, 354, 364, 364, 420, 420, 436, 436], "q = (1/2, 1/2, 0)": [62, 62, 88, 88, 104, 104, 112, 112, 120, 120, 152, 152, 175, 175, 205, 205, 232, 232, 242, 242, 288, 288, 303, 303, 324, 324, 335, 335, 348, 348, 390, 390, 414, 414, 435, 435]}, "dispersion_cm-1": {"(ζ, 0, 0)": {"ζ = 0": [0, 0, 0, 40, 40, 67, 104, 139, 143, 153, 158, 162, 166, 172, 176, 183, 200, 246, 272, 284, 294, 295, 297, 303, 325, 325, 341, 345, 355, 356, 376, 377, 391, 417, 418, 484], "ζ = 1/4*": [13, 36, 43, 58, 76, 83, 115, 120, 138, 142, 151, 166, 172, 179, 179, 194, 203, 226, 272, 284, 291, 292, 297, 302, 320, 326, 342, 342, 352, 357, 374, 376, 391, 420, 432, 478], "ζ = 1/2": [-15, 55, 62, 72, 78, 105, 121, 124, 141, 143, 149, 160, 162, 191, 192, 192, 200, 212, 258, 275, 288, 299, 305, 306, 316, 319, 340, 345, 345, 359, 373, 377, 391, 422, 447, 469]}, "(0, ζ, 0)": {"ζ = 0": [-37, 0, 0, 0, 63, 67, 98, 141, 143, 153, 158, 159, 162, 172, 179, 185, 201, 241, 272, 284, 294, 294, 297, 304, 315, 325, 331, 341, 348, 371, 376, 382, 396, 417, 418, 478], "ζ = 1/4*": [12, 38, 58, 61, 72, 80, 103, 122, 142, 151, 155, 161, 170, 177, 178, 196, 203, 227, 263, 273, 278, 294, 298, 308, 313, 328, 330, 341, 350, 365, 378, 379, 405, 420, 427, 470], "ζ = 1/2": [51, 51, 67, 67, 96, 96, 115, 115, 147, 147, 158, 158, 167, 167, 205, 205, 217, 217, 233, 233, 286, 286, 305, 305, 323, 323, 337, 337, 356, 356, 377, 377, 417, 417, 450, 450]}, "(0, 0, ζ)": {"ζ = 0": [0, 0, 0, 24, 40, 67, 102, 139, 143, 153, 158, 162, 166, 172, 176, 180, 200, 241, 272, 284, 294, 295, 297, 297, 305, 325, 341, 342, 356, 376, 377, 391, 392, 417, 418, 465], "ζ = 1/4*": [33, 40, 50, 59, 75, 81, 108, 118, 134, 148, 158, 167, 169, 173, 187, 195, 201, 232, 258, 271, 277, 291, 295, 297, 315, 337, 341, 342, 351, 364, 387, 391, 401, 417, 422, 458], "ζ = 1/2": [54, 54, 78, 78, 89, 89, 110, 110, 150, 150, 158, 158, 165, 165, 211, 211, 219, 219, 228, 228, 284, 284, 296, 296, 334, 334, 342, 342, 352, 352, 389, 389, 415, 415, 439, 439]}}, "density_of_states": {"bin_width_cm-1": 25, "percent_of_modes": [1, 3, 4, 6, 8, 7, 8, 6, 4, 4, 2, 10, 5, 10, 6, 5, 5, 4, 1, 0], "percent_imaginary": 0.4}, "mean_frequency_cm-1": null, "zero_point_energy_meV_per_atom": null, "vibrational_entropy_J_per_K_mol_atoms": null, "isochoric_heat_capacity_J_per_K_mol_atoms": null}, "structure": {"cell": {"a": 5.403, "b": 5.481, "c": 5.494, "beta": 92.23}, "sites": [["Ca", "2a", 0, 0, 0], ["Pd", "2d", 0.5, 0, 0.5], ["F", "4e", 0.1683, 0.1639, 0.3461], ["F", "4e", 0.3308, 0.6839, 0.3079]], "relaxed_in": "r²SCAN", "starting_structure": "a calculated one from the Alexandria database"}, "ground_state": {"method": "r²SCAN", "program": "our DFT code", "energy_above_hull_meV_per_atom": 37, "magnetic_order": "antiferromagnetic"}, "notes_on_the_results": {"notes": ["There are imaginary modes at 3 of the 8 wavevectors that were calculated. The lowest calculated mode is 37i cm⁻¹ at Γ. It has 53% of its kinetic energy on F and 41% on Ca. So the crystal would distort at 0 K, unless zero-point motion prevents it. Heat can make such a structure stable, which harmonic phonons can't show.", "The sums over the modes don't count as values, since they need every mode to be real. With every imaginary mode, which is 0.4% of all, taken as a real one of the same size, the sums over the zone give a mean frequency of 239 cm⁻¹, a zero-point energy of 44.4 meV per atom, and at 298 K an entropy of 27.4 and a heat capacity of 21.9 J/(K·mol of atoms).", "The forces are those of its calculated antiferromagnetic order at 0 K.", "The remaining notes are on the crystal's structure and ground state.", "Another structure of this formula, one from the Materials Project in space group I4/mcm, lies 29 meV per atom below the crystal.", "Without a U, the gap in r²SCAN of a compound with moments on an open d shell can be several times too narrow."]}, "run_times": {"this_property": ["Our DFT code, r²SCAN single point, 92 runs (spin-polarised): from 8 s (12 atoms, 128 k-points) to 81 s (24 atoms, 64 k-points) on 16 vCPUs, summing to 47 min.", "Our DFT code, PBEsol+U single point (12 atoms, 54 k-points, spin-polarised): 13 s on 4 vCPUs (Intel Xeon).", "Our DFT code, PBEsol+U single point (12 atoms, 250 k-points, spin-polarised): 15 s on 16 vCPUs (Intel Xeon).", "Our DFT code, PBEsol+U relaxation (12 atoms, 54 k-points, spin-polarised, 4 steps): 6 s on 16 vCPUs (AMD EPYC).", "Our DFT code, PBEsol+U single point with band energies, 2 runs (12 atoms, 250 k-points, spin-polarised): 23 s (bands at 37 k-points) and 30 s (bands at 198 k-points) on 16 vCPUs (Intel Xeon).", "Our DFT code, PBEsol+U DFPT permittivity and Born charges with their ground state (12 atoms, 96 k-points, further k-points of its own for the field's response, spin-polarised): 47 s on 16 vCPUs (Intel Xeon).", "phonopy, phonon spectrum and thermal properties from given force constants (12 atoms): 9 s on 4 vCPUs (Intel Xeon).", "phonopy, phonon density of states from given force constants (12 atoms): 4 s on 4 vCPUs (Intel Xeon).", "phonopy, phonon dispersion from given force constants (12 atoms): 1 s on 4 vCPUs (Intel Xeon).", "Together these used 13 vCPU-hours."]}}